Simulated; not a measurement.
{"formula": "MgWO3(TeO3)", "space_group": "R3", "property": "band gap", "method": {"name": "HSE06, without phonons or spin–orbit coupling, but for the values that name the coupling", "program": "dft"}, "notes": ["HSE06's band edges were sought on its k-mesh, at points where the ground state's bands lie at or near their edges, and where its own levels pointed to a narrower gap. So a place that symmetry doesn't fix is usually taken from those bands, and is only rough.", "The change that spin–orbit coupling makes to the gap is from HSE06 made self-consistent with it.", "Coordinates of k are in the reciprocal axes of the conventional cell."], "caution": "The crystal's structure or ground state is in some doubt; see the notes after the results.", "structure": {"cell": {"a": 5.171, "c": 16.137}, "sites": [["Mg", "3a", 0, 0, 0], ["W", "3a", 0, 0, 0.3065], ["Te", "3a", 0, 0, 0.7838], ["O", "9b", 0.003, 0.3542, 0.0609], ["O", "9b", 0.05, 0.7098, 0.9253]], "relaxed_in": "r²SCAN+rVV10", "starting_structure": "a calculated one from the Materials Project"}, "values": {"band_gap_eV": 4.41, "gap_type": "indirect", "valence_top_at": "near k = (0.3, −0.22, 1.38)", "conduction_bottom_at": "Γ", "least_direct_gap_eV": 4.9, "least_direct_gap_at": "near k = (0.29, −0.27, 1.28)", "band_gap_with_spin_orbit_eV": 4.34, "least_direct_gap_with_spin_orbit_eV": 4.69}, "ground_state": {"method": "r²SCAN+rVV10", "program": "dft", "energy_above_hull_meV_per_atom": 114, "band_gap_eV": 3.5, "band_gap_with_spin_orbit_eV": 3.43, "magnetic_order": "none"}, "notes_on_the_results": {"notes": ["The remaining notes are on the crystal's structure and ground state.", "Learned potentials relaxed some other structures of this formula and put them higher, and DFT didn't calculate them, so one may still be lower."], "on_the_method": {"known_error": "In our tests on 35 oxides of early transition metals to which it gave over 4 eV, HSE06's gap was always wider than the measured one, mostly an edge of absorption, by 1.0 eV on average."}}, "run_times": {"this_property": ["HSE06 single point with band energies, 2 runs (9 atoms): 12 s (32 k-points, bands at 2 k-points) and 16 s (50 k-points, bands at 7 k-points) on 16 vCPUs (AMD EPYC).", "HSE06+SOC single point with band energies (9 atoms, 32 k-points, bands at 2 k-points): 87 s on 16 vCPUs (AMD EPYC).", "Together these used 31 vCPU-minutes."]}}